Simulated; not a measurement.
{"formula": "Pb3Bi2Te2Se4", "space_group": "R-3m", "property": "band gap under pressure", "method": {"name": "r²SCAN+rVV10, from cells of slightly less and more volume with the shape and atoms relaxed, at 0 K", "program": "dft", "known_error": "In our tests of r²SCAN on nine mostly stiff crystals without moments, the gap's dE/d ln V was on average 1.0 eV from the measured one and its dE/dP 7 meV per GPa, though a soft crystal's error per GPa can be many times that."}, "notes": ["Its molecules, chains or layers are only weakly bound to one another, so the modulus, and any slope per GPa, is rough.", "The remaining notes are on the crystal's structure and ground state.", "The ground state's two gaps alone don't show whether spin–orbit coupling has inverted the bands.", "Without spin–orbit coupling, the gap in r²SCAN+rVV10 of a compound of Pb, Bi or Po can be far wider than the real one, as it is in PbTe and Bi₂Te₃.", "With spin–orbit coupling a gap in r²SCAN+rVV10 is usually too narrow, unless the bands are inverted, so it needn't be nearer the real one than the gap without."], "caution": "Some of these results are doubtful; see the notes after them.", "structure": {"cell": {"a": 4.323, "c": 62.818}, "sites": [["Pb", "3a", 0, 0, 0], ["Pb", "6c", 0, 0, 0.2765], ["Bi", "6c", 0, 0, 0.4478], ["Te", "6c", 0, 0, 0.1912], ["Se", "6c", 0, 0, 0.085], ["Se", "6c", 0, 0, 0.3617]], "relaxed_in": "r²SCAN+rVV10", "starting_structure": "a calculated one, made by putting other elements into a structure from the Materials Project or the Crystallography Open Database and relaxing it with the learned potential PET-OMat"}, "values": {"gap_slope_with_pressure_meV_per_GPa": -123, "gap_slope_with_log_volume_eV": 4.49, "least_direct_gap_slope_with_log_volume_eV": 4.49, "hydrostatic_bulk_modulus_GPa": 36.6}, "ground_state": {"method": "r²SCAN+rVV10", "program": "dft", "energy_above_hull_meV_per_atom": 0, "band_gap_eV": 0.58, "band_gap_with_spin_orbit_eV": 0.1, "magnetic_order": "none"}, "notes_on_the_results": {"notes": ["With 2% less and more volume (steps of 0.02 in ln V), and the shape and atoms relaxed, the pressure changes by +0.82 and −0.65 GPa, which is a bulk modulus of 36.6 GPa. Each 1% of volume changes a by 0.22% and c by 0.56%.", "The r²SCAN+rVV10 gap changes by −89 meV when squeezed and by +90 meV when stretched, so dE/d ln V is 4.49 eV and dE/dP is −122.6 meV per GPa.", "The gap stays direct, so the least direct gap has nearly the same slope.", "Spin–orbit coupling more than halves the gap in r²SCAN+rVV10, so these values, which leave it out, may be far off."]}, "run_times": {"this_property": ["r²SCAN+rVV10 relaxation in a fixed cell, 7 runs (11 atoms, 169 k-points): from 8 s (1 step) to 62 s (4 steps) on 16 vCPUs (Intel Xeon), summing to 3.3 min.", "r²SCAN+rVV10 single point with band energies, 3 runs (11 atoms, bands at 15 k-points): from 7 s (49 k-points) to 9 s (100 k-points) on 4 vCPUs (AMD EPYC), summing to 25 s.", "Together these used 54 vCPU-minutes."]}}